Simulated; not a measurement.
{"formula": "Pb4CrSb3O13", "space_group": "R3m", "property": "band gap", "method": {"name": "HSE06, without phonons or spin–orbit coupling, but for the values that name the coupling", "program": "dft", "known_error": "In our tests on 44 magnetic insulators of 3d metals, HSE06 missed the measured gap, mostly an edge of absorption, by 0.7 eV on average, and was usually too wide."}, "notes": ["Whether the gap is direct is judged in the zone of the magnetic cell, which is twice as large as the crystal's primitive cell and folds its bands.", "That is with the moments along c, and is only an estimate, since a magnet's band edges may be other states in the two methods.", "The remaining notes are on the crystal's structure and ground state.", "r²SCAN+U can choose the wrong magnetic order, or give one to a crystal that really has none."], "caution": "The crystal's structure or ground state is in some doubt; see the notes after the results.", "structure": {"cell": {"a": 7.445, "c": 18.005}, "sites": [["Pb", "3a", 0, 0, 0], ["Pb", "9b", 0.1643, 0.8357, 0.8364], ["Cr", "3a", 0, 0, 0.5015], ["Sb", "9b", 0.1662, 0.8338, 0.3357], ["O", "3a", 0, 0, 0.1261], ["O", "9b", 0.1305, 0.8695, 0.441], ["O", "9b", 0.1318, 0.8682, 0.6924], ["O", "9b", 0.2001, 0.7999, 0.2295], ["O", "9b", 0.2029, 0.7971, 0.9799]], "relaxed_in": "r²SCAN+U (U = 1 eV on Cr)", "starting_structure": "a calculated one from the Materials Project"}, "values": {"band_gap_eV": 1.9, "gap_type": "indirect", "least_direct_gap_eV": 1.94, "band_gap_with_spin_orbit_eV": 1.79, "sizes_of_the_largest_moments_within_atomic_spheres_μB": {"Cr": 2.49}}, "ground_state": {"method": "r²SCAN+U", "program": "dft", "energy_above_hull_meV_per_atom": 0, "band_gap_eV": 1.04, "band_gap_with_spin_orbit_eV": 0.93, "magnetic_order": "antiferromagnetic"}, "notes_on_the_results": {"notes": ["The gap with spin–orbit coupling is HSE06's, less the 0.11 eV that the coupling takes from the gap in r²SCAN+U on this structure.", "The remaining notes are on the crystal's structure and ground state.", "The spins lie 7.4 Å or more apart and hardly couple, so they would be paramagnetic at all but the lowest temperatures.", "The ground state's band edges weren't searched for again with spin–orbit coupling, so its gap with that may be too wide."]}, "run_times": {"this_property": ["HSE06 single point with band energies (42 atoms, 18 k-points, bands at 7 k-points, spin-polarised): 4.2 min on 32 vCPUs (Intel Xeon)."]}}